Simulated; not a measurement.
{"property": "binding of a point defect to a dislocation", "host": "GaAs", "host_structure": "zinc-blende", "dislocation": "30° Shockley partial", "burgers_vector": "1/6⟨112⟩, 2.31 Å long", "line": "⟨110⟩", "glide_plane": "{111}", "core": "Ga core", "form": "glide set, with its core atoms paired along the line", "defect": "interstitial O", "series": ["Interstitials at the 30° Shockley partial (Ga core) in GaAs, by defect", "Interstitial O at the dislocations of GaAs, by dislocation"], "definition": "The defect's energy in the perfect crystal less that at its best place found at the core, each over the same cell without it, so that a positive value means attraction. The defect is defined by the atoms added and removed, and may take any shape. The main value has the Fermi level at the middle of each method's own gap, and on each side the charge that HSE06 makes stable there, among those found. The cores' own bands keep their filling.", "cell": "A periodic cell of 576 atoms, 16.0 Å long along the line, has two straight dislocations of opposite sign, joined by a ribbon of intrinsic stacking fault. Each lies 19 Å from the nearest other, and the cell was strained to cancel its mean stress, except along the line. The two cores are chemically unlike, and can carry opposite charges, which shifts each one's electrostatic potential. One dislocation takes the defect.", "method": "Plane-wave PAW DFT in our DFT code, at 0 K, with no vibrations or spin–orbit coupling. Every run has a cutoff of 330 eV (the middle of its fade, and below the program's default for many elements), with our DFT code's larger frozen core for As, and Gaussian smearing of 0.01 eV. r²SCAN relaxed the structures, at its own lattice. The values in HSE06 and a dielectric-dependent r²SCAN hybrid (8.6% exact exchange, which is 1/ε∞ in r²SCAN) are single points on those. Each supercell's energy follows our DFT code's search for lower electronic states, magnetic ones included. The reference is a perfect supercell of 576 atoms with the same length along the line. Forces are under 0.02 eV/Å, at the k-point (¼, ¼, ¼). Charged cells have Kumagai and Oba's correction, with r²SCAN's static permittivity (a mean of 13.7), and the two cells are aligned by the potential at the atoms farthest from the cores. A charge counts only where our own test finds its carriers bound to the defect, and not spread through the cell or along a core. A carrier that only a hybrid's own relaxation would trap is missed.", "search": "At the core the learned potential PET-MAD made 96 relaxations, from unlike hollows and other places and from random leaps. At each charge of the main search another learned potential relaxed 76 starts. In 88 more in all, the interstitial had changed places with a near atom. DFT relaxed 13 structures: the lowest of those, and at other charges its own lowest. The perfect crystal was searched likewise, with 6 in DFT.", "known_errors": "This kind of calculation missed its small check against measurements. In Si, r²SCAN binds neutral O 44% and neutral B 90% more strongly than measured, and neutral Au 53% more weakly, though measurements average over sites. A weaker check of sites, mostly against images of nitride alloys, passed with 9 of 10: in eight cases in GaN, AlN and diamond (four from one experiment) r²SCAN puts the solute on the observed side of the core, as its size alone would, and in GaN it picks the dislocation that gathers more Al, but not the one that gathers more Mg. Binding energies in other hosts, and the charge levels, are unchecked. In 15 repeats, a cell with 1.8 times the atoms changed r²SCAN's binding by 0.025 eV (3%) on average, and by up to 0.08 eV (20%) for a charged dopant in GaAs. In 5, a longer line changed it by 0.016 eV (1%) on average. In 29 random cases, two searches from different seeds, one twice as wide and neither with exchanges of atoms, gave main values within 0.05 eV in 25. For a vacancy and an interstitial in SiC they differed by 0.6 and 0.7 eV (19 and 66%). In 6 cases the energy at some charge differed by over 0.1 eV, so the other charges and the levels are less sure. On 67 bindings in 14 semiconductors, r²SCAN in VASP differed by 0.024 eV (2%) on average, and at most by 0.18 eV (43%), for Cu in InP. That leaves out five in which VASP ended in another spin state, and those in which it gave no value. In 58 tests of r²SCAN, PBEsol and RPBE on small cells, these settings gave forces within 0.5% of those at 600 eV with the default cores.", "charge": {"at_the_core": 0, "in_the_perfect_crystal": 0}, "binding_energy_eV": {"r²SCAN": 1.44, "HSE06": 1.4, "dielectric-dependent r²SCAN hybrid": 1.47}, "agreement": "All find attraction. They span 0.07 eV, or 5% of their mean size.", "by_charge": {"+2": {"r²SCAN at the core": "3 Ga at 1.83–2.13 Å, 0.0 μB, but not stable while the clean core is neutral, so the core itself may hold these carriers", "r²SCAN in the perfect crystal": "leaves holes in a band"}, "+1": {"r²SCAN at the core": "3 Ga at 1.84–2.11 Å, 1.0 μB, but not stable while the clean core is neutral, so the core itself may hold these carriers", "r²SCAN in the perfect crystal": "not calculated"}, "0": {"r²SCAN at the core": "3 Ga at 1.84–2.11 Å, 0.0 μB", "r²SCAN in the perfect crystal": "1 As + 1 Ga at 1.75–1.81 Å, 0.0 μB", "binding_eV": {"r²SCAN": 1.44, "HSE06": 1.4}}, "−2": {"r²SCAN at the core": "changes the other dislocation's bonds, probably by passing carriers to it", "r²SCAN in the perfect crystal": "4 Ga at 2.05–2.06 Å, 0.0 μB"}}, "charge_levels": {"about": "Transitions between the charges that count, in eV above the perfect crystal's valence edge, so with no shallow, hydrogen-like ones. HSE06 has only the charges that r²SCAN makes stable, or nearly so, in or near its gap, at the core or in the crystal. The core's are given only within the window in which the clean core stays neutral, as judged by the clean array's bands and by opening a bond to trap two carriers.", "r²SCAN": {"crystal's_gap": 0.96, "in_the_perfect_crystal": "none found", "window": [0.18, 0.88], "at_the_core": "none found", "binding_eV_with_the_Fermi_level_at_the_window's_ends": [1.44, 1.44]}, "HSE06": {"crystal's_gap": 1.36, "in_the_perfect_crystal": {"0/−2": 1.26}, "window": [0.42, 1.27], "at_the_core": "none found", "binding_eV_with_the_Fermi_level_at_the_window's_ends": [1.4, 1.37]}}, "by_place": {"about": "r²SCAN's binding at each unlike place that it relaxed, with the charge 0 there and in the perfect crystal.", "columns": ["x from the core's middle (Å)", "y", "the clean site's volume (% over the crystal's)", "nearest atoms", "binding (eV)"], "rows": [[0.7, 0.8, 0.8, "3 Ga at 1.84–2.11 Å", 1.44], [-0.6, 0.7, 0.6, "3 Ga at 1.84–2.13 Å", 1.42], [0.0, 0.3, 2.8, "2 Ga at 1.78–1.79 Å", 1.36]]}, "structures_in_r²SCAN": {"about": "Of the main states. Atoms are given in Å from the guest, with z along the line, and at the core y normal to {111}. The crystal's nearest neighbours are 2.45 Å apart. An interstitial's clean site is the six nearest atoms of the clean cell. A Löwdin charge depends on its basis, and suits only a comparison of the two places.", "clean_core": {"period_ang": 8.02, "in_8.02_ang_of_line": {"rings_of_3_4_5_or_7_atoms": {"5": 3}, "atoms_without_their_four_usual_neighbours": {"Ga bonded to 3 As and 1 Ga": 2}}, "shortest_and_longest_bonds_ang": {"Ga–As": [2.41, 2.56], "Ga–Ga": [2.48, 2.48]}, "least_and_greatest_bond_angle_deg": [88, 129]}, "at_the_core": {"ang_from_the_core's_middle": 1.1, "side": "the extra half-plane's (compressed)", "clean_site's_Voronoi_volume_percent_over_the_crystal's": 0.8, "electron's_potential_energy_at_the_clean_site_over_the_far_atoms'_eV": 0.41, "nearest_atoms": "3 Ga at 1.84–2.11 Å", "host_atoms_that_moved_over_0.3_bonds": 0, "Lowdin_charge_e": -0.74, "moment_added_to_the_cell_muB": 0.0, "atoms": ["O 0.00 0.00 0.00", "Ga -0.68 -0.02 -1.71", "Ga -0.51 -0.07 1.79", "Ga 2.08 -0.26 -0.17", "As 1.57 -1.26 2.01", "As 1.36 -1.13 -2.42", "As -0.69 2.38 -1.95", "As -0.65 2.32 2.18", "As -2.81 -1.11 -1.57", "As 2.70 2.16 -0.04", "Ga -1.77 3.08 0.16", "As -2.66 -1.07 2.44", "Ga -3.92 -0.28 0.45", "Ga 1.64 3.08 1.98", "Ga 1.63 3.06 -2.03", "Ga 1.18 -3.61 1.37"]}, "in_the_perfect_crystal": {"nearest_atoms": "1 As + 1 Ga at 1.75–1.81 Å", "host_atoms_that_moved_over_0.3_bonds": 0, "Lowdin_charge_e": -0.73, "moment_added_to_the_cell_muB": 0.0, "relaxation_volume_from_the_cell's_pressure_ang3": 13.2, "atoms": ["O 0.00 0.00 0.00", "As 1.16 -0.89 -0.96", "Ga -0.40 0.22 1.75", "Ga -0.15 0.04 -2.79", "As -0.24 2.64 1.59", "As -2.62 -0.75 1.58", "Ga 3.38 0.07 -0.59", "Ga 0.99 -3.29 -0.58", "As -0.18 2.48 -2.53", "Ga -1.33 3.30 -0.50", "As -2.46 -0.75 -2.53", "Ga -3.62 0.07 -0.51", "As 0.98 -0.76 3.47", "As 3.26 2.51 -0.53", "Ga 2.11 3.34 1.49", "As -1.35 -4.01 -0.53", "Ga -2.51 -3.20 1.49"]}}, "run_times": ["r²SCAN relaxation of the host alone in the dipole's cell, with a search for lower electronic states, in our DFT code (576 atoms): 48 s on one H200.", "a search of a defect's sites and shapes, with the learned potential PET-MAD, 2 runs (576 atoms): 313 to 393 s each on 16 vCPUs (AMD EPYC).", "r²SCAN relaxation of the defect in the dipole's cell, with a search for lower electronic states, in our DFT code, 13 runs (577 atoms): 48 to 279 s each on one H100.", "relaxations with a learned potential, and not DFT, 11 runs (577 atoms): 6 to 28 s each on one shared H100.", "r²SCAN relaxation of the host after the guest has left, in the dipole's cell, with a search for lower electronic states, in our DFT code (576 atoms): 65 s on one H100.", "HSE06 single point of the defect in the dipole's cell, with a search for lower electronic states, in our DFT code, 2 runs (577 atoms): 111 to 112 s each on one H100.", "HSE06 single point of the host alone in the dipole's cell, with a search for lower electronic states, in our DFT code (576 atoms): 93 s on one H100.", "r²SCAN relaxation of carriers that the clean core traps, in the dipole's cell, with a search for lower electronic states, in our DFT code, 2 runs (576 atoms): 45 to 261 s each on one H200.", "HSE06 single point of carriers that the clean core traps, in the dipole's cell, with a search for lower electronic states, in our DFT code (576 atoms): 93 s on one H200.", "dielectric-dependent r²SCAN hybrid single point of the defect in the dipole's cell, with a search for lower electronic states, in our DFT code (577 atoms): 136 s on one H100.", "dielectric-dependent r²SCAN hybrid single point of the host alone in the dipole's cell, with a search for lower electronic states, in our DFT code (576 atoms): 113 s on one H200.", "r²SCAN relaxation of the host alone in the perfect supercell, with a search for lower electronic states, in our DFT code (576 atoms): 41 s on one H100.", "r²SCAN relaxation of the defect in the perfect supercell, with a search for lower electronic states, in our DFT code, 6 runs (577 atoms): 47 to 52 s each on one H100.", "HSE06 single point of the defect in the perfect supercell, with a search for lower electronic states, in our DFT code, 2 runs (577 atoms): 106 to 123 s each on one H100.", "HSE06 single point of the host alone in the perfect supercell, with a search for lower electronic states, in our DFT code (576 atoms): 87 s on one H200.", "dielectric-dependent r²SCAN hybrid single point of the defect in the perfect supercell, with a search for lower electronic states, in our DFT code (577 atoms): 141 s on one H100.", "dielectric-dependent r²SCAN hybrid single point of the host alone in the perfect supercell, with a search for lower electronic states, in our DFT code (576 atoms): 114 s on one H200."]}